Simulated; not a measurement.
{"formula": "Na2CoH5", "space_group": "P4/mmm", "property": "effective masses", "method": {"name": "r²SCAN without spin–orbit coupling or phonons, as the bare bands' conductivity masses, averaged over each edge's carriers at 300 K", "program": "The DFT code and BoltzTraP2 26.3.1"}, "notes": ["A carrier's mass is the harmonic mean over directions.", "The distance to the next band is the least at one k-point, among the states within 0.1 eV of the edge.", "Spin–orbit coupling splits a degenerate valence top, and can make the holes' density-of-states mass lighter.", "Values are capped at 50 mₑ. A heavier mass is only rough, and the interpolation's noise can make it far too light.", "The remaining notes are on the crystal's structure and ground state.", "r²SCAN puts the magnetic metals Cr, Fe and Co too low in energy beside many of their compounds, so this crystal's energy above the hull may be too high."], "caution": "Some of these results are doubtful; see the notes after them.", "structure": {"cell": {"a": 5.086, "c": 3.163}, "sites": [["Na", "2e", 0, 0.5, 0.5], ["Co", "1a", 0, 0, 0], ["H", "1b", 0, 0, 0.5], ["H", "4j", 0.2142, 0.2142, 0]], "relaxed_in": "r²SCAN", "starting_structure": "a calculated one, made by putting other elements into a structure from the Materials Project or the Crystallography Open Database and relaxing it with the learned potential PET-OMat"}, "values": {"electron_mass_mₑ": 0.78, "electron_masses_by_direction_mₑ": {"in the ab plane": 12, "along c": 0.27}, "electron_density_of_states_mass_mₑ": 2.6, "effective_density_of_conduction_states_at_300_K_per_cm3": 1.1e+20, "conduction_bottom_at": "Z", "distance_to_the_next_conduction_band_eV": 3.4, "hole_mass_mₑ": 13, "hole_masses_by_direction_mₑ": {"in the ab plane": "over 50", "along c": 4.7}, "hole_density_of_states_mass_mₑ": 46, "effective_density_of_valence_states_at_300_K_per_cm3": 7.8e+21, "valence_top_at": "M", "distance_to_the_next_valence_band_eV": 0.0}, "ground_state": {"method": "r²SCAN", "program": "dft", "energy_above_hull_meV_per_atom": 25, "magnetic_order": "none"}, "notes_on_the_results": {"notes": ["Holes, whose edge lies at M: 150 mₑ in the ab plane and 4.70 along c, with a harmonic mean of 13.3. Their density-of-states mass, with all bands and valleys, is 46.0 mₑ. Two bands meet at the edge, to within 5 meV.", "HSE06 puts the valence top at R, so the holes' masses may differ from these.", "The gap of these bands, 1.02 eV, is well under HSE06's with spin–orbit coupling, 2.66, but HSE06 can overstate the gaps of such compounds, so either may be the nearer.", "The remaining notes are on the crystal's structure and ground state.", "At its size, the gap in r²SCAN is typically 20 to 40% too narrow, by our tests, and can be under half the real one."], "on_the_method": {"known_error": "We have no test on bands as narrow as its holes', whose masses depend strongly on the functional, and whose real carriers often hop as small polarons."}}, "run_times": {"this_property": ["r²SCAN single point with band energies, 7 runs (8 atoms, 175 k-points): from 7 s (bands at 253 k-points) to 15 s (bands at 320 k-points) on 4 vCPUs, summing to 65 s.", "BoltzTraP2, band interpolation and Boltzmann transport (8 atoms, 4 bands, 822 irreducible k-points): 33 s on 4 vCPUs (AMD EPYC).", "Together these used 6.5 vCPU-minutes."]}}